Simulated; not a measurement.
{"formula": "BaRuF6", "space_group": "R-3m", "property": "phonon spectrum", "method": {"name": "harmonic phonons by finite displacements in r²SCAN", "program": "Our DFT code for the forces and phonopy 4.13 for the interpolation, with our own scripts for the force constants and sums", "known_error": "In our tests of r²SCAN, 11 of 136 crystals with a measured structure had an imaginary mode, and in 7 crystals whose lowest mode was at 20i to 73i cm⁻¹, VASP's lay within 9 cm⁻¹ of it."}, "notes": ["The force constants are from frozen waves at 6 distinct wavevectors, on a superlattice that is at least 9 Å across.", "Its magnetic state has less symmetry than its space group, as has any distortion that comes with it, which can split modes, and where it makes two kinds of one named point, the softer is listed.", "The LO–TO splitting is from Born charges and ε∞ found by perturbation theory in our DFT code with PBEsol+U, on the crystal as relaxed in PBEsol+U, with a U of 3.5 eV on Ru, so the longitudinal modes and the highest frequency are less sure than the rest.", "The optical frequencies at Γ are without the shift of the longitudinal modes.", "The zone's boundary is listed only where a wave doubles the cell.", "A negative frequency is an imaginary one.", "Wavevectors q are in the reciprocal axes of the conventional cell. After ≡ comes the shortest equivalent one.", "The remaining notes are on the crystal's structure and ground state.", "r²SCAN can choose the wrong magnetic order, or give one to a crystal that really has none."], "caution": "Some of these results are doubtful; see the notes after them.", "values": {"has_imaginary_modes": true, "most_imaginary_frequency_cm-1": -57, "most_imaginary_at": "q = (1/2, 0, 1/2)", "highest_frequency_cm-1": 649, "optical_frequencies_at_gamma_cm-1": [-43, 96, 100, 112, 113, 136, 205, 224, 227, 229, 233, 250, 250, 252, 295, 318, 537, 542, 558, 569, 613], "highest_longitudinal_frequency_at_gamma_cm-1": 645, "frequencies_at_zone_boundary_cm-1": {"q = (1/2, 0, 1/2)": [-57, 65, 73, 76, 91, 100, 103, 118, 129, 187, 205, 211, 231, 232, 245, 251, 272, 311, 329, 530, 544, 583, 601, 649], "q = (0, 0, 3/2) ≡ (0, 1, 1/2)": [-43, 78, 88, 91, 100, 104, 105, 108, 151, 157, 186, 195, 225, 228, 238, 269, 276, 330, 432, 546, 549, 568, 577, 603], "q = (0, 1/2, 1) ≡ (1/2, 1/2, 0)": [-26, 52, 66, 74, 90, 118, 119, 119, 129, 142, 174, 220, 230, 235, 253, 261, 281, 302, 318, 541, 553, 586, 605, 616], "q = (0, 1/2, 1)": [54, 68, 77, 81, 88, 111, 117, 121, 124, 177, 190, 198, 226, 232, 251, 257, 282, 305, 409, 533, 554, 582, 601, 606]}, "dispersion_cm-1": {"(ζ, 0, 0)": {"ζ = 0": [-43, 0, 0, 0, 96, 112, 113, 136, 146, 205, 224, 228, 229, 233, 249, 250, 256, 295, 319, 537, 547, 569, 613, 631], "ζ = 3/8*": [32, 49, 66, 76, 76, 106, 116, 121, 131, 195, 204, 211, 235, 235, 243, 259, 271, 303, 356, 523, 566, 568, 602, 630], "ζ = 3/4*": [-44, 63, 83, 83, 104, 108, 111, 114, 125, 188, 192, 198, 231, 234, 243, 265, 279, 309, 386, 523, 576, 577, 597, 613], "ζ = 1*": [-58, 62, 70, 98, 103, 104, 106, 115, 126, 172, 193, 201, 231, 236, 244, 266, 278, 313, 368, 523, 574, 593, 599, 602], "ζ = 9/8*": [-57, 64, 70, 95, 95, 106, 110, 115, 124, 162, 189, 207, 230, 236, 246, 269, 275, 312, 352, 525, 568, 598, 601, 602], "ζ = 3/2": [-26, 52, 66, 74, 90, 118, 119, 119, 129, 142, 174, 220, 230, 235, 253, 261, 281, 302, 318, 541, 553, 586, 605, 616]}, "(ζ, ζ, 0)": {"ζ = 0": [-43, 0, 0, 0, 97, 112, 113, 136, 146, 205, 224, 228, 229, 234, 250, 250, 255, 295, 319, 537, 547, 566, 613, 635], "ζ = 1/6*": [23, 40, 47, 59, 87, 103, 114, 124, 139, 198, 212, 214, 233, 237, 245, 255, 268, 300, 340, 528, 558, 566, 607, 634], "ζ = 1/4*": [37, 54, 72, 79, 87, 99, 109, 121, 130, 191, 202, 205, 233, 236, 248, 255, 275, 304, 361, 526, 559, 572, 604, 628], "ζ = 1/3*": [48, 60, 70, 90, 99, 104, 106, 118, 123, 185, 195, 199, 232, 235, 252, 254, 279, 305, 384, 527, 557, 577, 602, 620], "ζ = 1/2": [54, 68, 77, 81, 88, 111, 117, 121, 124, 177, 190, 198, 226, 232, 251, 257, 282, 305, 409, 533, 554, 582, 601, 606]}, "(0, 0, ζ)": {"ζ = 0": [-43, 0, 0, 0, 96, 100, 113, 136, 164, 205, 224, 229, 229, 233, 249, 250, 252, 302, 319, 537, 551, 569, 613, 630], "ζ = 3/8*": [13, 22, 28, 67, 87, 99, 101, 133, 139, 208, 209, 223, 230, 237, 248, 251, 259, 303, 308, 525, 570, 585, 607, 631], "ζ = 3/4*": [-42, 49, 75, 79, 89, 102, 103, 116, 123, 180, 206, 207, 233, 239, 246, 261, 274, 305, 328, 519, 580, 599, 600, 618], "ζ = 1*": [-58, 62, 70, 98, 103, 104, 106, 115, 126, 172, 193, 201, 231, 236, 244, 266, 278, 313, 368, 523, 574, 593, 599, 602], "ζ = 9/8*": [-55, 67, 73, 94, 102, 109, 114, 118, 120, 175, 185, 199, 230, 233, 241, 268, 278, 319, 391, 527, 568, 586, 592, 601], "ζ = 3/2": [-43, 78, 88, 91, 100, 104, 105, 108, 151, 157, 186, 195, 225, 228, 238, 269, 276, 330, 432, 546, 549, 568, 577, 603]}}, "density_of_states": {"bin_width_cm-1": 40, "percent_of_modes": [2, 10, 18, 5, 7, 13, 12, 5, 2, 1, 1, 0, 0, 6, 7, 7, 0], "percent_imaginary": 2.1}, "mean_frequency_cm-1": null, "zero_point_energy_meV_per_atom": null, "vibrational_entropy_J_per_K_mol_atoms": null, "isochoric_heat_capacity_J_per_K_mol_atoms": null}, "structure": {"cell": {"a": 7.496, "c": 7.205}, "sites": [["Ba", "3a", 0, 0, 0], ["Ru", "3b", 0, 0, 0.5], ["F", "18h", 0.1183, 0.8817, 0.6607]], "relaxed_in": "r²SCAN", "starting_structure": "a calculated one, made by putting other elements into a structure from the Materials Project or the Crystallography Open Database and relaxing it with the learned potential PET-OMat"}, "ground_state": {"method": "r²SCAN", "program": "our DFT code", "energy_above_hull_meV_per_atom": 0, "magnetic_order": "antiferromagnetic"}, "notes_on_the_results": {"notes": ["There are imaginary modes at 5 of the 6 wavevectors that were calculated. The lowest calculated mode is 57i cm⁻¹ at q = (1/2, 0, 1/2). It has 76% of its kinetic energy on F and 24% on Ba. F moves furthest. So the crystal would distort at 0 K, unless zero-point motion prevents it. Heat can make such a structure stable, which harmonic phonons can't show.", "The sums over the modes don't count as values, since they need every mode to be real. With every imaginary mode, which is 2.1% of all, taken as a real one of the same size, the sums over the zone give a mean frequency of 257 cm⁻¹, a zero-point energy of 47.8 meV per atom, and at 298 K an entropy of 29.0 and a heat capacity of 21.2 J/(K·mol of atoms). The lowest gap in the spectrum runs from 282 to 295 cm⁻¹.", "The forces are those of its calculated antiferromagnetic order at 0 K.", "The dispersion's lines are in the reciprocal axes of the conventional cell, and run from Γ up to the wave that doubles the primitive cell. A point with * is interpolated, which is least sure for the lowest branches, and can make a real mode imaginary. At ζ = 0 the longitudinal modes have their shift for that direction. On a superlattice under 10 Å across, a low mode with * can be off by half or more, as one was in our test of HfVGe. A mode with * that lies below the lowest calculated one may be the interpolation's own error. The moments make some equivalent directions unlike. Each line is only one of those, and its indices don't say which.", "The remaining notes are on the crystal's structure and ground state.", "In its magnetic order, a distortion strains the crystal by up to 1.6% and shifts atoms by up to 0.01 Å, which is averaged out in the structure that is given.", "Without a U, the gap in r²SCAN of a compound with moments on an open d shell can be several times too narrow.", "The ground state leaves out spin–orbit coupling, which is strong on Ru, and can change or remove the moments, and with them the order and any gap."]}, "run_times": {"this_property": ["Our DFT code, r²SCAN single point, 69 runs (spin-polarised): from 38 s (16 atoms, 288 k-points) to 3.6 min (32 atoms, 144 k-points) on 16 vCPUs, summing to 2.5 h.", "Our DFT code, PBEsol+U single point, 4 runs (16 atoms, spin-polarised): from 4 s (24 k-points, light settings) to 14 s (40 k-points) on 4 vCPUs (AMD EPYC), summing to 35 s.", "Our DFT code, PBEsol+U single point (16 atoms, 168 k-points, spin-polarised): 16 s on 16 vCPUs (AMD EPYC).", "Our DFT code, PBEsol+U search for the lowest filling of the orbitals, 2 runs (16 atoms, 12 k-points, spin-polarised, light settings): 7 to 34 s each on 4 vCPUs (AMD EPYC).", "Our DFT code, PBEsol+U relaxation (16 atoms, 40 k-points, spin-polarised, 7 steps): 15 s on 16 vCPUs (AMD EPYC).", "Our DFT code, PBEsol+U single point with band energies, 3 runs (16 atoms, 168 k-points, spin-polarised): from 14 s (bands at 37 k-points) to 27 s (bands at 101 k-points) on 16 vCPUs (AMD EPYC), summing to 57 s.", "Our DFT code, PBEsol+U DFPT permittivity and Born charges with their ground state (16 atoms, 60 k-points, further k-points of its own for the field's response, spin-polarised): 87 s on 16 vCPUs (AMD EPYC).", "phonopy, phonon spectrum and thermal properties from given force constants (8 atoms): 2 s on 4 vCPUs (AMD EPYC).", "phonopy, phonon density of states from given force constants (8 atoms): 2 s on 4 vCPUs (AMD EPYC).", "phonopy, phonon dispersion from given force constants (8 atoms): 1 s on 4 vCPUs (AMD EPYC).", "Together these used 41 vCPU-hours."]}}